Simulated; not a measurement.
{"formula": "Ag2SiAs2", "space_group": "I-42d", "property": "electronic permittivity and Born charges", "method": {"name": "HSE06 perturbation theory, with the ions held, on the structure from r²SCAN", "program": "dft", "known_error": "In our tests of HSE06 on 19 crystals without moments, the electronic permittivity was typically 2% from the measured one, and at worst 35% too low."}, "caution": "Some of these results are doubtful; see the notes after them.", "values": {"electronic_permittivity": null, "refractive_index": null, "principal_refractive_indices": null, "birefringence": null, "reflectance_below_the_gap": null, "electronic_polarisability_Å3_per_formula_unit": null, "electronic_permittivity_tensor": null, "born_charges_e": null}, "structure": {"cell": {"a": 6.812, "c": 8.878}, "sites": [["Ag", "8d", 0.4434, 0.25, 0.125], ["Si", "4a", 0, 0, 0], ["As", "8d", 0.8255, 0.25, 0.125]], "relaxed_in": "r²SCAN", "starting_structure": "a guess, made by putting other elements into another crystal's structure, and relaxing or resizing it with learned potentials"}, "ground_state": {"method": "r²SCAN", "program": "dft", "energy_above_hull_meV_per_atom": 56, "magnetic_order": "none"}, "notes_on_the_results": {"notes": ["The numbers that follow are only as calculated, and are too unsure to count as results. The response to a field didn't converge with the k-points of our usual mesh, and no finer one was run.", "Electronic permittivity ε∞, with the ions held: 11.96 in the plane of a and b and 11.92 along c, with a mean of 11.95. Well below the gap and above the vibrations, the mean gives a refractive index of 3.456, and the birefringence is 0.006, with the lower index for a field along c.", "Born charges in e, as means over directions: Ag +0.81 (principal values +0.17, +1.08 and +1.19), Si +2.17 (principal values +1.56, +2.47 and +2.47), As −1.90 (principal values −2.22, −1.79 and −1.69).", "Where the gap without exact exchange is narrow or closed, as it is here, HSE06's electronic permittivity can be far off.", "The structure's stability wasn't tested in HSE06. In r²SCAN a vibration at Γ is imaginary, at 38i cm⁻¹.", "The remaining notes are on the crystal's structure and ground state.", "In r²SCAN, a gap as narrow as this crystal's is often half the real one, or less."]}, "run_times": {"this_property": ["HSE06 single point (10 atoms, 75 k-points): 48 s on 16 vCPUs (Intel Xeon).", "HSE06 DFPT permittivity and Born charges with their ground state (10 atoms, 75 k-points): 12 min on 32 vCPUs (Intel Xeon).", "Together these used 6.5 vCPU-hours."]}}